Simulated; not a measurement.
{"formula": "SbAsSe3", "space_group": "Pnma", "property": "one free layer's structure and bands, and the energy to peel it off the crystal", "method": {"name": "r²SCAN+rVV10, with HSE06 for the gap that is marked so", "program": "dft", "known_error": "In our tests its exfoliation energies lay within the wide scatter of measurements for three crystals and 35% under the one measurement for a fourth, the gaps of 11 monolayers were on average a fifth narrower than tunnelling spectra give on a substrate (which itself narrows them), and the ionisation energies of three dichalcogenides were within 0.15 eV of the usual values on a substrate, so that with the narrow gaps their affinities came out 0.4 to 0.6 eV too large, while wide-gap BN's ionisation energy was 1.5 eV too small. Those tests were all without HSE06."}, "notes": ["Energies are for each Å² that the layer has in the crystal.", "X lies along the layer's a, and Y along its b.", "The layer's other figures leave out spin–orbit coupling.", "The layer was relaxed with about 14 Å of vacuum between its images, keeping its symmetry, and wasn't tested for distortions or unstable vibrations. Its cell is converged to about 0.3% by its stress, with any steps made between relaxations in fixed cells.", "The space group and the ground state are the bulk crystal's, as are the sizes of the errors in the later notes, though their warnings about the method hold for the layer too.", "The remaining notes are on the crystal's structure and ground state.", "Without spin–orbit coupling, a narrow gap in r²SCAN+rVV10 of a compound of Sb, Te, Hg or Tl can be too wide as well as too narrow."], "caution": "Some of these results are doubtful; see the notes after them.", "values": {"exfoliation_energy_meV_per_Å2": 22.9, "exfoliation_energy_meV_per_atom": 85, "layer_band_gap_eV": 1.02, "layer_gap_is_direct": false, "layer_least_direct_gap_eV": 1.26, "layer_valence_top_at": "a point 0.3 of the way from Γ to X", "layer_conduction_bottom_at": "Y", "layer_band_gap_hse06_eV": 1.32, "layer_band_gap_with_spin_orbit_eV": 0.98, "layer_ionisation_energy_eV": 5.31, "layer_electron_affinity_eV": 4.29, "layer_magnetic_order": "none", "layer_thickness_between_outermost_nuclei_Å": 6.34, "layer_strain_when_freed_percent": {"least": -2.2, "greatest": -0.8}, "layer_spacing_in_the_crystal_Å": 6.93, "shortest_contact_between_layers_Å": 3.39}, "structure": {"free_layer": {"layer_group_in_its_standard_setting": "p2_1/m11", "cell": {"a": 3.84, "b": 9.403, "gamma": 90.0}, "columns": ["element", "x", "y", "height_Å"], "atoms": [["Sb", 0.25, 0.9633, -2.062], ["Sb", 0.75, 0.0367, 2.062], ["As", 0.75, 0.6398, -0.681], ["As", 0.25, 0.3602, 0.681], ["Se", 0.75, 0.8078, -3.168], ["Se", 0.25, 0.4706, -1.583], ["Se", 0.75, 0.1719, -0.217], ["Se", 0.25, 0.8281, 0.217], ["Se", 0.75, 0.5294, 1.583], ["Se", 0.25, 0.1922, 3.168]], "relaxed_in": "r²SCAN+rVV10"}, "bulk_crystal": {"cell": {"a": 9.62, "b": 3.872, "c": 13.866}, "sites": [["Sb", "4c", 0.0293, 0.25, 0.1361], ["As", "4c", 0.1468, 0.25, 0.555], ["Se", "4c", 0.1656, 0.25, 0.9725], ["Se", "4c", 0.2991, 0.25, 0.7099], ["Se", "4c", 0.5023, 0.25, 0.1199]], "relaxed_in": "r²SCAN+rVV10", "starting_structure": "a calculated one from the Alexandria database"}}, "ground_state": {"method": "r²SCAN+rVV10", "program": "dft", "energy_above_hull_meV_per_atom": 14, "magnetic_order": "none"}, "notes_on_the_results": {"notes": ["Where the edges lie is less sure than the gap, since other valleys may come close.", "In HSE06, by the DFT code, at the same positions and without spin–orbit coupling, the layer's gap is 1.32 eV, indirect by 0.24 eV. The crystal's gap in HSE06 is 0.92 eV.", "In the DFT code's r²SCAN+rVV10, the layer's gap is 0.98 eV with spin–orbit coupling and 1.02 eV without.", "The shortest contact between the crystal's layers is Sb–Se, which may be partly a chemical bond, unlike those in the van der Waals crystals of our tests."]}, "run_times": {"this_property": ["r²SCAN+rVV10 single point, 7 runs (20 atoms, 96 k-points): 15 to 43 s each on 16 vCPUs (AMD EPYC), summing to 3.2 min.", "r²SCAN+rVV10 single point, 3 runs (10 atoms, cell with vacuum): from 11 s (18 k-points) to 19 s (32 k-points) on 4 vCPUs (AMD EPYC), summing to 42 s.", "r²SCAN+rVV10 relaxation in a fixed cell, 5 runs (10 atoms, 32 k-points, cell with vacuum): from 12 s (6 steps) to 19 s (10 steps) on 16 vCPUs (AMD EPYC), summing to 78 s.", "r²SCAN+rVV10 single point with band energies, 4 runs (10 atoms, cell with vacuum): from 8 s (12 k-points, bands at 34 k-points) to 33 s (12 k-points, bands at 68 k-points) on 16 vCPUs, summing to 70 s.", "HSE06 single point with band energies, 2 runs: 24 s (10 atoms, 18 k-points, bands at 5 k-points, cell with vacuum) and 51 s (20 atoms, 32 k-points, bands at 9 k-points) on 32 vCPUs (AMD EPYC).", "r²SCAN+rVV10+SOC single point with band energies (10 atoms, 15 k-points, bands at 13 k-points, cell with vacuum): 27 s on 16 vCPUs (AMD EPYC).", "Together these used 2.3 vCPU-hours."]}}